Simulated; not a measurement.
{"formula": "TmPO4", "space_group": "I4_1/amd", "property": "Seebeck coefficient against doping and temperature", "of": {"carriers": "electrons"}, "method": {"name": "Boltzmann equation at a constant relaxation time, on r²SCAN's bands with spin–orbit coupling", "program": "VASP 6.6.1 and BoltzTraP2 26.3.1", "known_error": "In our only tests with gaps over 1 eV in r²SCAN, on three oxides and TiCoSb, whose gaps reach 2.2 eV, it fell short of all 14 measured coefficients, typically by a third."}, "notes": ["The bands are VASP's, with its own PAW files, since our DFT code can't give spin–orbit coupling with the PAW files that we made to hold 4f in the core. So their gap without the coupling can differ from the ground state's.", "BoltzTraP2 interpolated the bands from 178 k-points that symmetry leaves distinct, and misses further points near the edges by about 2 meV.", "Each mass is that of one parabolic band with as many electrons and the same conductivity or Seebeck coefficient.", "The values without an axis are for grains of all orientations side by side.", "While one sign of carrier conducts, the coefficient depends on how the relaxation time changes with energy, and not on its length. The second set of values has scattering in proportion to the density of states, which in doped crystals missed measurements by more, nearly always falling short, and sometimes had the wrong sign.", "Doping only moves the Fermi level in the static crystal's bands, which is crude at 10²¹ per cm³. Phonon drag and polarons are left out, and whether the crystal can be so doped or so heated isn't calculated.", "The remaining notes are on the crystal's structure and ground state.", "Tm is calculated as trivalent, with its 4f electrons held in the core, so their moment and levels are left out. Its PAW file is pslibrary's, regenerated with an added f projector that was set by agreement with VASP.", "Tm's empty 4f level may really lie below the conduction band, and narrow the gap.", "The gap in r²SCAN is usually too narrow, unless a real 4f level lies inside it."], "caution": "Some of these results are doubtful; see the notes after them.", "structure": {"origin_choice": 2, "cell": {"a": 6.803, "c": 5.947}, "sites": [["Tm", "4a", 0, 0.75, 0.125], ["P", "4b", 0, 0.25, 0.375], ["O", "16h", 0, 0.0735, 0.2129]], "relaxed_in": "r²SCAN", "starting_structure": "a measured one from the Crystallography Open Database"}, "values": {"net_doping_per_cm3": [1e+18, 1e+19, 1e+20, 1e+21], "seebeck_coefficient_microvolt_per_K": {"300 K": [-567, -378, -227, -96], "600 K": [-729, -532, -339, -167], "900 K": [-794, -596, -400, -213]}, "seebeck_coefficient_with_scattering_by_density_of_states_microvolt_per_K": {"300 K": [-391, -199, -42, -28], "600 K": [-556, -359, -173, -62], "900 K": [-653, -455, -263, -112]}, "seebeck_coefficient_by_axis_microvolt_per_K": {"a": {"300 K": [-571, -382, -230, -96], "600 K": [-733, -535, -342, -170], "900 K": [-800, -602, -405, -219]}, "c": {"300 K": [-556, -368, -218, -97], "600 K": [-720, -522, -330, -157], "900 K": [-778, -579, -382, -194]}}, "conductivity_over_relaxation_time_1e18_per_ohm_m_s": {"300 K": [0.033, 0.32, 2.7, 21], "600 K": [0.021, 0.21, 2.1, 18], "900 K": [0.017, 0.17, 1.7, 16]}, "conductivity_over_relaxation_time_by_axis_1e18_per_ohm_m_s": {"a": {"300 K": [0.035, 0.34, 3.0, 23], "600 K": [0.024, 0.23, 2.3, 20], "900 K": [0.02, 0.2, 1.9, 18]}, "c": {"300 K": [0.028, 0.27, 2.3, 16], "600 K": [0.017, 0.17, 1.7, 14], "900 K": [0.013, 0.13, 1.3, 12]}}, "fermi_level_above_the_conduction_band_bottom_eV": {"300 K": [-0.08, -0.02, 0.05, 0.14], "600 K": [-0.27, -0.15, -0.03, 0.11], "900 K": [-0.49, -0.31, -0.13, 0.07]}, "conductivity_mass_in_electron_masses": {"300 K": [0.86, 0.88, 1.0, 1.4], "600 K": [1.3, 1.3, 1.4, 1.6], "900 K": [1.6, 1.6, 1.6, 1.8]}, "seebeck_mass_in_electron_masses": {"300 K": [1.8, 1.9, 2.6, 3.4], "600 K": [3.1, 3.1, 3.2, 3.6], "900 K": [3.4, 3.4, 3.5, 3.6]}, "highest_power_factor_over_relaxation_time_1e10_W_per_m_K2_s": {"300 K": 21, "600 K": 50, "900 K": 71}, "doping_at_that_power_factor_per_cm3": {"300 K": 5e+20, "600 K": 1e+21, "900 K": 1e+21}, "seebeck_coefficient_at_that_power_factor_microvolt_per_K": {"300 K": -131, "600 K": -167, "900 K": -213}, "gap_of_these_bands_eV": 6.96}, "ground_state": {"method": "r²SCAN", "program": "our DFT code", "energy_above_hull_meV_per_atom": 0, "magnetic_order_without_4f_moments": "none"}, "notes_on_the_results": {"notes": ["The bands have a gap of 6.96 eV, against a gap of 6.97 eV without spin–orbit coupling. The 4f electrons of Tm are held in the core. That leaves out their moments, which would scatter the carriers, and their levels, which may lie in the gap and trap them.", "Within 0.3 eV of their bottom, the conduction bands have minima at Γ (one valley) and at a point near k = (0.37, 0.37, 0) (4 valleys, 0.06 eV higher). Here k is in the reciprocal axes of the conventional cell. Valleys with a barrier of under 15 meV between them count as one.", "The highest power factor is sought among the dopings of 10¹⁷ to 10²¹ per cm³ that give the coefficient the carriers' own sign, and leave the Fermi level within 0.5 eV of the gap. At 600 and 900 K it is still rising at one of those limits.", "The remaining notes are on the crystal's structure and ground state.", "Learned potentials relaxed some other structures of this formula and put them higher, and DFT didn't calculate them, so one may still be lower."]}, "run_times": {"this_property": ["VASP, r²SCAN single point, 2 runs (12 atoms): 32 s (32 k-points, light settings) and 75 s (144 k-points) on 4 vCPUs (AMD EPYC).", "VASP, r²SCAN single point with band energies (12 atoms, 4×4×4 k-mesh, bands at 53 k-points): 2.4 min on 4 vCPUs (AMD EPYC).", "VASP, r²SCAN+SOC single point with band energies, 3 runs (12 atoms, 4×4×4 k-mesh): from 5.5 min (bands at 29 k-points) to 14 min (bands at 149 k-points) on 16 vCPUs (AMD EPYC), summing to 25 min.", "BoltzTraP2, band interpolation and Boltzmann transport (12 atoms, 10 bands, 178 irreducible k-points): 6 s on 4 vCPUs (AMD EPYC).", "BoltzTraP2, band interpolation and search for valleys (12 atoms, 10 bands, 178 irreducible k-points): 2 s on 4 vCPUs (AMD EPYC).", "Together these used 7.0 vCPU-hours."]}}